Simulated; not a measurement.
{"formula": "Fe2RuIr6", "space_group": "P-1", "property": "Bader charges", "method": {"name": "r²SCAN, with Bader's analysis of the density", "program": "our DFT code", "known_error": "In our tests on over 100 crystals, our DFT code's and VASP's mean charges of an element differed by 0.01 e in the median, and by about 0.3 e at most, in perchlorates, where our DFT code's match a calculation with all the electrons."}, "notes": ["Sites are numbered by element in the order of the structure's list, and are given only where an element's atoms differ by 0.05 e or more.", "A Bader charge is not an oxidation state: in a salt it's usually smaller, and in an alloy it also counts how the atoms share the space.", "Our own script averages the atoms' charges, and gives any maximum of the density on a bond between two like atoms of a non-metal or metalloid to those atoms.", "Electrons between the atoms, as in an electride, count as an atom's unless the density has a maximum there.", "The values leave out spin–orbit coupling.", "The remaining notes are on the crystal's structure and ground state.", "r²SCAN puts the magnetic metals Cr, Fe and Co too low in energy beside many of their compounds, so one that has been made can seem unstable, most of all where that element is among its competing phases.", "r²SCAN can give a metal moments that are too large, or that the real one lacks, and can choose the wrong order."], "structure": {"cell": {"a": 4.68, "b": 4.663, "c": 6.726, "alpha": 76.4, "beta": 83.27, "gamma": 59.99}, "sites": [["Fe", "2i", 0.3317, 0.5587, 0.3329], ["Ru", "1a", 0, 0, 0], ["Ir", "2i", 0.0019, 0.7768, 0.6644], ["Ir", "2i", 0.3343, 0.3357, 0.9942], ["Ir", "2i", 0.3372, 0.1118, 0.6656]], "relaxed_in": "r²SCAN", "starting_structure": "a calculated one from the Alexandria database"}, "values": {"mean_charges_e": {"Fe": 0.76, "Ru": 0.23, "Ir": -0.29}, "charges_of_unlike_sites_e": {"Ir1": -0.31, "Ir2": -0.25, "Ir3": -0.32}, "mean_basin_volumes_Å3": {"Fe": 9.4, "Ru": 13.0, "Ir": 15.3}}, "ground_state": {"method": "r²SCAN", "program": "our DFT code", "energy_above_hull_meV_per_atom": 74, "magnetic_order": "antiferromagnetic"}, "repeats": [{"of": "Bader's analysis", "report": ["VASP has no result, since this run didn't finish."]}], "run_times": {"this_property": ["Our DFT code, r²SCAN single point with Bader charges (18 atoms, 396 k-points, spin-polarised): 1.7 min on 16 vCPUs (AMD EPYC)."]}}